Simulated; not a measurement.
{"formula": "Ag2InGaSe4", "space_group": "I-4", "property": "effective masses", "method": {"name": "r²SCAN+rVV10 without spin–orbit coupling or phonons, as the bare bands' conductivity masses, averaged over each edge's carriers at 300 K", "program": "The DFT code and BoltzTraP2 26.3.1"}, "notes": ["A carrier's mass is the harmonic mean over directions.", "The distance to the next band is the least at one k-point, among the states within 0.1 eV of the edge.", "Spin–orbit coupling on its heavy atoms can change the masses markedly.", "The remaining notes are on the crystal's structure and ground state.", "r²SCAN+rVV10 puts Cu's and Ag's filled d levels too high, so such a compound's gap is typically 0.6 to 1.1 eV too narrow, and can close."], "caution": "Some of these results are doubtful; see the notes after them.", "structure": {"cell": {"a": 6.051, "c": 11.37}, "sites": [["Ag", "2a", 0, 0, 0], ["Ag", "2c", 0, 0.5, 0.25], ["In", "2b", 0, 0, 0.5], ["Ga", "2d", 0, 0.5, 0.75], ["Se", "8g", 0.2316, 0.2642, 0.6312]], "relaxed_in": "r²SCAN+rVV10", "starting_structure": "a calculated one from the Materials Project"}, "values": {"electron_mass_mₑ": 0.093, "electron_masses_by_direction_mₑ": {"in the ab plane": 0.097, "along c": 0.085}, "electron_density_of_states_mass_mₑ": 0.086, "effective_density_of_conduction_states_at_300_K_per_cm3": 6.3e+17, "conduction_bottom_at": "Γ", "distance_to_the_next_conduction_band_eV": 2.06, "hole_mass_mₑ": 0.62, "hole_masses_by_direction_mₑ": {"in the ab plane": 0.86, "along c": 0.4}, "hole_density_of_states_mass_mₑ": 0.78, "effective_density_of_valence_states_at_300_K_per_cm3": 1.7e+19, "valence_top_at": "Γ", "distance_to_the_next_valence_band_eV": 0.12}, "ground_state": {"method": "r²SCAN+rVV10", "program": "dft", "energy_above_hull_meV_per_atom": 1, "magnetic_order": "none"}, "notes_on_the_results": {"notes": ["The gap of these bands, 0.61 eV, is well under HSE06's with spin–orbit coupling, 1.14, so a light band's mass is probably too light."], "on_the_method": {"known_error": "These bands' gap is far from HSE06's, which our tests don't cover, and a light band's mass can then be off by a factor of two or more."}}, "run_times": {"this_property": ["r²SCAN+rVV10 single point with band energies (8 atoms, 5×5×5 k-mesh, bands at 39 k-points): 19 s on 4 vCPUs (AMD EPYC).", "r²SCAN+rVV10 single point with band energies, 5 runs (8 atoms, 5×5×5 k-mesh): from 12 s (bands at 177 k-points) to 33 s (bands at 256 k-points) on 16 vCPUs, summing to 1.7 min.", "BoltzTraP2, band interpolation and Boltzmann transport (8 atoms, 4 bands, 707 irreducible k-points): 21 s on 4 vCPUs (AMD EPYC).", "Together these used 30 vCPU-minutes."]}}